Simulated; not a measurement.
{"formula": "Y3Ir2Ga9", "space_group": "Immm", "property": "electric field gradients and quadrupole couplings", "method": {"name": "r²SCAN", "program": "dft", "known_error": "These runs use's own PAW data, which differ from the ground state's."}, "notes": ["The gradients are for atoms at rest. Vzz is the tensor's principal value of largest size. A coupling is the size of eQVzz/h, for the isotope's tabulated quadrupole moment Q (Stone, IAEA, INDC(NDS)-0833, 2021). A site's number counts its element's sites in the structure's order.", "Spin–orbit coupling is left out, which can move the gradients at and beside Ir. In our tests it moved some heavy elements' by next to nothing, and Bi's in Bi₂Se₃ by over half."], "structure": {"cell": {"a": 4.234, "b": 9.423, "c": 12.363}, "sites": [["Y", "2a", 0, 0, 0], ["Y", "4i", 0, 0, 0.2974], ["Ir", "4h", 0, 0.1776, 0.5], ["Ga", "2d", 0.5, 0, 0.5], ["Ga", "8l", 0, 0.2822, 0.1339], ["Ga", "8l", 0, 0.364, 0.346]], "relaxed_in": "r²SCAN", "starting_structure": "a calculated one from the Alexandria database"}, "values": {"sites": {"Y1": {"Vzz_1e21_V_per_m2": -4.61, "asymmetry": 0.19}, "Y2": {"Vzz_1e21_V_per_m2": -5.67, "asymmetry": 0.06}, "Ir": {"Vzz_1e21_V_per_m2": -7.81, "asymmetry": 0.67, "Vzz_axis": "along c", "isotope": "191Ir", "quadrupole_coupling_size_MHz": 154, "highest_NQR_line_MHz": 82.7}, "Ga1": {"Vzz_1e21_V_per_m2": -7.19, "asymmetry": 0.8, "isotope": "69Ga", "quadrupole_coupling_size_MHz": 29.7, "highest_NQR_line_MHz": 16.4}, "Ga2": {"Vzz_1e21_V_per_m2": 4.06, "asymmetry": 0.08, "isotope": "69Ga", "quadrupole_coupling_size_MHz": 16.8, "highest_NQR_line_MHz": 8.41}, "Ga3": {"Vzz_1e21_V_per_m2": 4.38, "asymmetry": 0.36, "isotope": "69Ga", "quadrupole_coupling_size_MHz": 18.1, "highest_NQR_line_MHz": 9.25}}}, "ground_state": {"method": "r²SCAN", "program": "dft", "energy_above_hull_meV_per_atom": 64, "magnetic_order": "none"}, "notes_on_the_results": {"notes": ["By Löwdin's projections in the DFT code, Ir's d orbitals hold 8.12 electrons, and dxy + dx²−y² − (dxz + dyz)/2 − dz² is +0.03, with z along the axis of Vzz. These counts move charge from anions to cations, so they compare only between sites with like neighbours, and to about 0.03 electron. A positive imbalance makes Vzz more positive, but uneven p orbitals, which aren't counted, often outweigh it.", "The gradient at Ir is less sure than the known error says.", "At Y1, Y2, Ga1, Ga2 and Ga3, a coarser mesh of k-points may change the gradient by up to a quarter, or by 0.04 × 10²¹ V/m² where it is small."]}, "run_times": {"this_property": ["r²SCAN single point with electric field gradients (14 atoms, 768 k-points): 2.0 min on 4 vCPUs (Intel Xeon).", "r²SCAN single point with electric field gradients on a coarser k-mesh as a check (14 atoms, 400 k-points): 37 s on 4 vCPUs (Intel Xeon).", "r²SCAN single point (14 atoms, 400 k-points): 26 s on 16 vCPUs (Intel Xeon).", "Together these used 17 vCPU-minutes."]}}